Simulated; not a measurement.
{"formula": "Li3MnFe2(BO3)3", "space_group": "P1", "property": "altermagnetism and spin splitting", "method": {"name": "r²SCAN+U (U = 1.7 eV on Mn and 2.5 eV on Fe)", "program": "dft", "known_error": "Its classing of a given order agreed with a second analysis for all 137 antiferromagnets in our tests, so it is as sure as the calculated order and structure."}, "notes": ["These values belong to the calculated collinear order, which may well not be the real one, and another order would have others.", "The remaining notes are on the crystal's structure and ground state.", "In our tests on oxides, the gap in r²SCAN with a U missed measured ones by 0.5 eV on average, and was about as often too wide as too narrow.", "r²SCAN+U can choose the wrong magnetic order, or give one to a crystal that really has none.", "With a U, an order of the d orbitals can distort a crystal far more than it really does."], "caution": "The crystal's structure or ground state is in some doubt; see the notes after the results.", "values": {"is_altermagnet": false, "largest_spin_moment_within_a_sphere_μB": 4.11}, "structure": {"cell": {"a": 3.124, "b": 8.075, "c": 8.098, "alpha": 60.42, "beta": 89.68, "gamma": 88.67}, "sites": [["Li", "1a", 0, 0, 0], ["Li", "1a", 0.0078, 0.3162, 0.4279], ["Li", "1a", 0.973, 0.578, 0.742], ["Mn", "1a", 0.4862, 0.284, 0.0977], ["Fe", "1a", 0.4841, 0.6778, 0.3583], ["Fe", "1a", 0.5174, 0.9311, 0.7108], ["B", "1a", 0.4929, 0.2999, 0.7212], ["B", "1a", 0.9923, 0.9622, 0.3936], ["B", "1a", 0.9943, 0.6309, 0.0605], ["O", "1a", 0.0288, 0.7217, 0.166], ["O", "1a", 0.0626, 0.0452, 0.505], ["O", "1a", 0.4812, 0.4126, 0.8062], ["O", "1a", 0.4922, 0.1038, 0.8335], ["O", "1a", 0.5051, 0.3842, 0.5261], ["O", "1a", 0.913, 0.7697, 0.4789], ["O", "1a", 0.9775, 0.4363, 0.1491], ["O", "1a", 0.9773, 0.7378, 0.865], ["O", "1a", 0.999, 0.0714, 0.1988]], "relaxed_in": "r²SCAN+U (U = 1.7 eV on Mn and 2.5 eV on Fe)", "starting_structure": "a calculated one from the Materials Project"}, "ground_state": {"method": "r²SCAN+U", "program": "dft", "energy_above_hull_meV_per_atom": 5, "magnetic_order": "antiferromagnetic"}, "notes_on_the_results": {"notes": ["In the calculated order, spins are opposed in all of the Fe1–Fe1 pairs at 3.12 Å and in all of the Fe2–Fe2 pairs at 3.12 Å. An element's sites are numbered as they come in the structure. The real crystal's pattern can be another.", "It isn't an altermagnet, since a translation takes one spin's atoms to the other's, which makes the two spins' bands the same at every k-point. None of the orders that were searched is one.", "The remaining notes are on the crystal's structure and ground state.", "The crystal's relaxation began in space group Pm with 18 atoms in the primitive cell, and didn't keep that symmetry.", "The lowest calculated mixture of competing phases rests on the fitted energy of Fe, with which that metal's compounds are usually off by 0.1 eV for each of its atoms, and seldom by over 0.3. Alloys and other metal-rich compounds of Fe are left out in r²SCAN+U, and one of them might lower the mixture."]}}